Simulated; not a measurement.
{"formula": "Tl2CdGeS4", "space_group": "I-42m", "property": "band gap under pressure", "method": {"name": "r²SCAN+rVV10, from cells of slightly less and more volume with the shape and atoms relaxed, at 0 K", "program": "dft", "known_error": "In our tests of r²SCAN on nine mostly stiff crystals without moments, the gap's dE/d ln V was on average 1.0 eV from the measured one and its dE/dP 7 meV per GPa, though a soft crystal's error per GPa can be many times that."}, "notes": ["The slopes leave out spin–orbit coupling, which can change them.", "The remaining notes are on the crystal's structure and ground state.", "Without spin–orbit coupling, a narrow gap in r²SCAN+rVV10 of a compound of Sb, Te, Hg or Tl can be too wide as well as too narrow.", "With spin–orbit coupling a gap in r²SCAN+rVV10 is usually too narrow, so it needn't be nearer the real one than the gap without."], "structure": {"cell": {"a": 7.732, "c": 6.536}, "sites": [["Tl", "4c", 0, 0.5, 0], ["Cd", "2a", 0, 0, 0], ["Ge", "2b", 0, 0, 0.5], ["S", "8i", 0.1607, 0.1607, 0.2879]], "relaxed_in": "r²SCAN+rVV10", "starting_structure": "a calculated one, made by putting other elements into a structure from the Materials Project or the Crystallography Open Database and relaxing it with the learned potential PET-OMat"}, "values": {"gap_slope_with_pressure_meV_per_GPa": -69.7, "gap_slope_with_log_volume_eV": 2.43, "least_direct_gap_slope_with_log_volume_eV": 2.43, "hydrostatic_bulk_modulus_GPa": 34.9}, "ground_state": {"method": "r²SCAN+rVV10", "program": "dft", "energy_above_hull_meV_per_atom": 0, "band_gap_eV": 1.19, "band_gap_with_spin_orbit_eV": 0.97, "magnetic_order": "none"}, "notes_on_the_results": {"notes": ["With 2% less and more volume (steps of 0.02 in ln V), and the shape and atoms relaxed, the pressure changes by +0.73 and −0.66 GPa, which is a bulk modulus of 34.9 GPa. Each 1% of volume changes a by 0.41% and c by 0.18%.", "The r²SCAN+rVV10 gap changes by −51 meV when squeezed and by +46 meV when stretched, so dE/d ln V is 2.43 eV and dE/dP is −69.7 meV per GPa.", "The gap stays direct, so the least direct gap has nearly the same slope."]}, "run_times": {"this_property": ["r²SCAN+rVV10 relaxation in a fixed cell, 5 runs (8 atoms, 192 k-points): from 7 s (1 step) to 20 s (4 steps) on 16 vCPUs (Intel Xeon), summing to 55 s.", "r²SCAN+rVV10 single point with band energies, 3 runs (8 atoms, 45 k-points, bands at 38 k-points): 17 to 22 s each on 4 vCPUs (Intel Xeon), summing to 56 s.", "Together these used 18 vCPU-minutes."]}}